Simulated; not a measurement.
{"formula": "SrAl2(PO4)2F2", "space_group": "P2_12_12_1", "property": "orbital make-up of the electronic states", "method": {"name": "r²SCAN, with Löwdin's projections of the states", "program": "our DFT code", "known_error": "In our tests on 61 crystals, our DFT code and VASP agreed within 0.05 eV on a centre and 1 point on a share nine times in ten, but another choice of orbitals often changes a share by 10 to 60% of itself, and typically moves a centre by 0.1 eV, or by 0.3 for an early metal's d and 0.7 for a metal's p."}, "notes": ["Our DFT code projects the states on free atoms' orbitals, made orthogonal by Löwdin's method, and our own script averages over energy, so counts and shares are approximate.", "A shell's centre is the mean energy of the middle 80% of its filled states, over all its element's atoms, and its marks are the means around their 10% and 90% points. Its count includes its share of the bonds, so a formally empty shell has one too.", "What a shell has below the lowest energy that is counted, as in the 2s bands of N, O and F, is left out, so its count can be short.", "Energies are from the valence-band top, and states are counted down to −12 eV. A shell may have gaps between its marks, so its centre is a mean and needn't be a level. Weight in a distant band can pull a mark far out, and the centre too.", "The shares of the highest filled and the lowest empty state are means over any states that are degenerate with them. Those within 0.3 eV can differ, since a flatter band nearby can outweigh that state.", "The empty d shell of Sr is projected on for the shares, and not for the counts.", "The d shell of Sr is wide enough to take in part of the neighbours' states, so its weight in the filled states can be too high.", "The remaining notes are on the crystal's structure and ground state.", "The gap in r²SCAN is typically 20 to 30% too narrow, by our tests."], "caution": "Some of these results are doubtful; see the notes after them.", "structure": {"cell": {"a": 4.668, "b": 12.029, "c": 12.206}, "sites": [["Sr", "4a", 0.2473, 0.0042, 0.2633], ["Al", "4a", 0.0054, 0.1439, 0.5021], ["Al", "4a", 0.2475, 0.2499, 0.1067], ["P", "4a", 0.0278, 0.5345, 0.4993], ["P", "4a", 0.2459, 0.2599, 0.7165], ["O", "4a", 0.0118, 0.8058, 0.7188], ["O", "4a", 0.0324, 0.7936, 0.2933], ["O", "4a", 0.092, 0.1055, 0.0948], ["O", "4a", 0.0983, 0.6045, 0.6026], ["O", "4a", 0.1305, 0.6424, 0.1494], ["O", "4a", 0.1506, 0.1618, 0.644], ["O", "4a", 0.2003, 0.9518, 0.9593], ["O", "4a", 0.214, 0.5262, 0.9528], ["F", "4a", 0.0165, 0.2919, 0.9937], ["F", "4a", 0.2145, 0.2632, 0.4614]], "relaxed_in": "r²SCAN", "starting_structure": "a measured one from the Crystallography Open Database"}, "values": {"filled_shells": {"Al 3p": {"electrons_per_atom": 0.7, "centre_eV": -5.16, "lower_mark_eV": -7.6, "upper_mark_eV": -2.4}, "P 3p": {"electrons_per_atom": 1.1, "centre_eV": -5.04, "lower_mark_eV": -6.5, "upper_mark_eV": -2.6}, "O 2p": {"electrons_per_atom": 5.1, "centre_eV": -2.66, "lower_mark_eV": -6.4, "upper_mark_eV": -0.4}, "F 2p": {"electrons_per_atom": 5.7, "centre_eV": -3.67, "lower_mark_eV": -6.0, "upper_mark_eV": -1.8}}, "shares_within_0.3_eV_of_the_valence_band_top_percent": {"O 2p": 95, "F 2p": 2, "Sr 4d": 1, "the rest": 1}, "shares_within_0.3_eV_of_the_conduction_band_bottom_percent": {"Sr 4d": 29, "O 2p": 3, "Al 3p": 1, "the rest": 65}, "shares_of_the_highest_filled_state_percent": {"O 2p": 96, "F 2p": 3, "the rest": 1}, "shares_of_the_lowest_empty_state_percent": {"Sr 4d": 23, "O 2p": 2, "the rest": 74}}, "ground_state": {"method": "r²SCAN", "program": "our DFT code", "energy_above_hull_meV_per_atom": 0, "magnetic_order": "none"}, "notes_on_the_results": {"notes": ["The rest of the states lies in shells that aren't named, such as most elements' outer s, or in no orbital, as between the atoms. At the conduction-band bottom it is so large that the named shells are a poor description. Most metals' empty p shells aren't projected on, so their neighbours' counts and shares take in part of that weight."]}, "run_times": {"this_property": ["Our DFT code, r²SCAN single point with density of states, 2 runs (60 atoms, 54 k-points, 300-point k-mesh for the density of states): 3.2 to 4.3 min each on 16 vCPUs (AMD EPYC).", "Of these, the runs added for the analysis of the shells (methods run: r²SCAN) used 51 vCPU-minutes.", "Of these, the runs added for the analysis of the band edges (methods run: r²SCAN) used 69 vCPU-minutes.", "A calculation may also rest on runs that weren't added for it."]}}